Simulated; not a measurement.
{"formula": "CaGa2O4", "space_group": "Ama2", "property": "piezoelectric response", "method": {"name": "r²SCAN, from the Berry phases and stresses of strained cells, the Born charges and the vibrations at Γ, at 0 K", "program": "dft", "known_error": "In our tests of r²SCAN on three crystals like wurtzite, d₃₃ was 2 to 20% from the measured one, and a soft crystal's coefficients, or those whose electrons' and atoms' parts largely cancel, can be much further off."}, "notes": ["The remaining notes are on the crystal's structure and ground state.", "The gap in r²SCAN is typically 20 to 30% too narrow, by our tests."], "caution": "Some of these results are doubtful; see the notes after them.", "structure": {"cell": {"a": 8.401, "b": 8.631, "c": 5.279}, "sites": [["Ca", "4b", 0.25, 0.0184, 0], ["Ga", "8c", 0.0525, 0.1807, 0.4501], ["O", "4a", 0, 0, 0.2836], ["O", "4b", 0.25, 0.2362, 0.323], ["O", "8c", 0.0662, 0.1675, 0.7941]], "relaxed_in": "r²SCAN", "starting_structure": "a calculated one from the Open Quantum Materials Database"}, "values": {"largest_longitudinal_e_C_per_m2": null, "largest_longitudinal_d_pC_per_N": null, "largest_shear_d_pC_per_N": null, "size_of_hydrostatic_d_pC_per_N": null, "largest_longitudinal_g_mV_m_per_N": null, "largest_thickness_coupling_k2_percent": null, "largest_shear_thickness_coupling_k2_percent": null, "largest_clamped_film_e31f_C_per_m2": null, "largest_harvesting_figure_GPa": null, "e_C_per_m2": null, "d_pC_per_N": null}, "ground_state": {"method": "r²SCAN", "program": "dft", "energy_above_hull_meV_per_atom": 53, "magnetic_order": "none"}, "notes_on_the_results": {"notes": ["No reliable coefficients were found. A vibration at Γ is imaginary, at 52i cm⁻¹, so in r²SCAN the crystal would distort, unless zero-point motion or heat holds it. The response to a strain is given only at a minimum. That vibration's kinetic energy is 63% O and 31% Ga. Moving the atoms along the vibration at 52i cm⁻¹ would lower the space group to Cc.", "The remaining notes are on the crystal's structure and ground state.", "The crystal lies 53 meV per atom above another structure of this formula, a measured one (COD 2002270) in space group Pna2_1."]}, "run_times": {"this_property": ["r²SCAN DFPT Γ-point phonons, permittivity and Born charges with their ground state (14 atoms, 48 k-points, further k-points of its own for the field's response): 37 s on 16 vCPUs (Intel Xeon)."]}}